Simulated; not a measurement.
{"formula": "La2Rh2Ag", "space_group": "Immm", "property": "electric field gradients and quadrupole couplings", "method": {"name": "r²SCAN", "program": "dft", "known_error": "In our tests on 74 crystals, 83 quadrupole couplings of various elements lay typically 10% from the measured ones, and within 25% four times in five, though small ones can be far off."}, "notes": ["The gradients are for atoms at rest. Vzz is the tensor's principal value of largest size. A coupling is the size of eQVzz/h, for the isotope's tabulated quadrupole moment Q (Stone, IAEA, INDC(NDS)-0833, 2021)."], "caution": "Some of these results are doubtful; see the notes after them.", "structure": {"cell": {"a": 4.601, "b": 5.934, "c": 8.223}, "sites": [["La", "4i", 0, 0, 0.2938], ["Rh", "4g", 0, 0.2647, 0], ["Ag", "2b", 0, 0.5, 0.5]], "relaxed_in": "r²SCAN", "starting_structure": "a calculated one from the Alexandria database"}, "values": {"sites": {"La": {"Vzz_1e21_V_per_m2": 6.66, "asymmetry": 0.65, "Vzz_axis": "along b", "isotope": "139La", "quadrupole_coupling_size_MHz": 33.1, "highest_NQR_line_MHz": 6.78}, "Rh": {"Vzz_1e21_V_per_m2": 14.4, "asymmetry": 0.3}, "Ag": {"Vzz_1e21_V_per_m2": 15.2, "asymmetry": 0.61}}}, "ground_state": {"method": "r²SCAN", "program": "dft", "energy_above_hull_meV_per_atom": 40, "magnetic_order": "none"}, "notes_on_the_results": {"notes": ["At Rh and Ag, a coarser mesh of k-points may change the gradient by up to a quarter, or by 0.04 × 10²¹ V/m² where it is small."]}, "run_times": {"this_property": ["r²SCAN single point with electric field gradients (5 atoms, 3,456 k-points): 8 s on 16 vCPUs (AMD EPYC).", "r²SCAN single point with electric field gradients (5 atoms, 1,728 k-points): 28 s on 4 vCPUs (AMD EPYC).", "Together these used 4.0 vCPU-minutes."]}}